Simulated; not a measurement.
{"formula": "KH2PO4", "space_group": "P-1", "property": "Seebeck coefficient against doping and temperature", "of": {"carriers": "holes"}, "method": {"name": "Boltzmann equation at a constant relaxation time, on HSE06's bands with spin–orbit coupling, as our own script fitted them to its levels and r²SCAN's", "program": "The DFT code and BoltzTraP2 26.3.1", "known_error": "In our only tests with gaps over 1 eV in r²SCAN, on three oxides and TiCoSb, whose gaps reach 2.2 eV, it fell short of all 14 measured coefficients, typically by a third."}, "notes": ["BoltzTraP2 interpolated the bands from 198 k-points that symmetry leaves distinct, and misses further points near the edges by about 1 meV.", "Each mass is that of one parabolic band with as many holes and the same conductivity or Seebeck coefficient.", "While one sign of carrier conducts, the coefficient depends on how the relaxation time changes with energy, and not on its length. The second set of values has scattering in proportion to the density of states, which in doped crystals missed measurements by more, nearly always falling short, and sometimes had the wrong sign.", "Doping only moves the Fermi level in the static crystal's bands, which is crude at 10²¹ per cm³. Phonon drag and polarons are left out, and whether the crystal can be so doped or so heated isn't calculated.", "The remaining notes are on the crystal's structure and ground state.", "The gap in r²SCAN is typically 20 to 30% too narrow, by our tests."], "caution": "Some of these results are doubtful; see the notes after them.", "structure": {"cell": {"a": 7.127, "b": 7.342, "c": 7.441, "alpha": 88.03, "beta": 86.87, "gamma": 87.86}, "sites": [["K", "2i", 0.0704, 0.3204, 0.6922], ["K", "2i", 0.3576, 0.252, 0.2044], ["H", "1a", 0, 0, 0], ["H", "1h", 0.5, 0.5, 0.5], ["H", "2i", 0.2715, 0.6287, 0.0058], ["H", "2i", 0.2812, 0.9161, 0.5165], ["H", "2i", 0.3535, 0.066, 0.7987], ["P", "2i", 0.1153, 0.7762, 0.7939], ["P", "2i", 0.4263, 0.7464, 0.3036], ["O", "2i", 0.0072, 0.6909, 0.6539], ["O", "2i", 0.0108, 0.1545, 0.0449], ["O", "2i", 0.239, 0.9311, 0.7147], ["O", "2i", 0.2529, 0.6201, 0.8735], ["O", "2i", 0.3052, 0.6192, 0.2126], ["O", "2i", 0.3111, 0.9159, 0.3796], ["O", "2i", 0.4324, 0.1684, 0.8433], ["O", "2i", 0.4635, 0.3455, 0.5441]], "relaxed_in": "r²SCAN", "starting_structure": "a calculated one from the Materials Project"}, "values": {"net_doping_per_cm3": [1e+18, 1e+19, 1e+20, 1e+21], "seebeck_coefficient_microvolt_per_K": {"300 K": [733, 535, 336, 128], "600 K": [776, 578, 379, 178], "900 K": [803, 605, 406, 206]}, "seebeck_coefficient_with_scattering_by_density_of_states_microvolt_per_K": {"300 K": [728, 530, 332, 135], "600 K": [785, 586, 388, 190], "900 K": [809, 610, 412, 212]}, "seebeck_coefficient_by_axis_microvolt_per_K": {"best conducting": {"300 K": [733, 535, 335, 127], "600 K": [772, 574, 375, 173], "900 K": [797, 598, 400, 199]}, "second": {"300 K": [734, 536, 337, 133], "600 K": [784, 586, 388, 189], "900 K": [814, 615, 417, 218]}, "third": {"300 K": [728, 530, 331, 129], "600 K": [811, 613, 415, 224], "900 K": [862, 664, 466, 272]}}, "conductivity_over_relaxation_time_1e18_per_ohm_m_s": {"300 K": [0.002, 0.02, 0.19, 1.6], "600 K": [0.0011, 0.011, 0.11, 0.95], "900 K": [0.00077, 0.0077, 0.076, 0.69]}, "conductivity_over_relaxation_time_by_axis_1e18_per_ohm_m_s": {"best conducting": {"300 K": [0.0046, 0.046, 0.45, 3.7], "600 K": [0.0026, 0.025, 0.25, 2.2], "900 K": [0.0017, 0.017, 0.17, 1.5]}, "second": {"300 K": [0.0011, 0.011, 0.1, 0.86], "600 K": [0.00062, 0.0062, 0.061, 0.55], "900 K": [0.00045, 0.0045, 0.045, 0.41]}, "third": {"300 K": [0.0002, 0.002, 0.02, 0.16], "600 K": [0.00012, 0.0012, 0.012, 0.11], "900 K": [0.00011, 0.0011, 0.011, 0.1]}}, "fermi_level_below_the_valence_band_top_eV": {"300 K": [-0.18, -0.13, -0.07, 0.0], "600 K": [-0.41, -0.29, -0.17, -0.04], "900 K": [-0.64, -0.46, -0.28, -0.1]}, "conductivity_mass_in_electron_masses": {"300 K": [14, 14, 15, 18], "600 K": [26, 26, 26, 30], "900 K": [37, 37, 37, 41]}, "seebeck_mass_in_electron_masses": {"300 K": [6.4, 6.4, 6.3, 4.9], "600 K": [4.5, 4.5, 4.4, 4.0], "900 K": [3.7, 3.7, 3.6, 3.4]}, "highest_power_factor_over_relaxation_time_1e10_W_per_m_K2_s": {"300 K": 3.3, "600 K": 3.1, "900 K": 2.9}, "doping_at_that_power_factor_per_cm3": {"300 K": 5e+20, "600 K": 8e+20, "900 K": 1e+21}, "seebeck_coefficient_at_that_power_factor_microvolt_per_K": {"300 K": 200, "600 K": 198, "900 K": 206}, "gap_of_these_bands_eV": 7.12}, "ground_state": {"method": "r²SCAN", "program": "dft", "energy_above_hull_meV_per_atom": 7, "magnetic_order": "none"}, "notes_on_the_results": {"notes": ["The holes are so heavy that they may hop rather than move in bands, which the calculation assumes.", "The bands are r²SCAN's, corrected by a fit to HSE06's own levels at 37 k-points. Near the edges the fit misses a point that is left out of it by about 1 meV, on average.", "The bands have a gap of 7.12 eV, against a gap of 5.99 eV in r²SCAN with spin–orbit coupling.", "Within 0.3 eV of their top, the valence bands have maxima at Γ (one valley), at the zone-boundary point k = (0.5, 0.5, 0) (one valley, 0.09 eV lower), at the zone-boundary point k = (0, 0.5, 0.5) (one valley, 0.20 eV lower) and at the zone-boundary point k = (0, 0.5, 0) (one valley, 0.27 eV lower). Here k is in the reciprocal axes of the conventional cell. Valleys with a barrier of under 15 meV between them count as one.", "The values without an axis are for grains of all orientations side by side. In so low a symmetry the axes are the conductivity's principal ones, which are found anew at each doping and temperature. It can conduct under 5% as well along the third as it does at best, so the coefficient there is of little use.", "The highest power factor is sought among the dopings of 10¹⁷ to 10²¹ per cm³ that give the coefficient the carriers' own sign, and leave the Fermi level within 0.5 eV of the gap. At 900 K it is still rising at one of those limits.", "The remaining notes are on the crystal's structure and ground state.", "The crystal lies 7 meV per atom above another structure of this formula, a measured one (COD 1008175) in space group Fdd2."]}, "run_times": {"this_property": ["r²SCAN+SOC single point with band energies, 5 runs (32 atoms, 36 k-points): from 40 s (bands at 7 k-points) to 1.9 min (bands at 56 k-points) on 16 vCPUs (Intel Xeon), summing to 6.8 min.", "Gaussian-process model of a hybrid's correction to the bands, 3 runs: 2 s each on 4 vCPUs (AMD EPYC), summing to 6 s.", "HSE06+SOC single point with band energies, 3 runs (32 atoms, 12 k-points, light settings): from 1.7 min to 2.0 min (both of those: bands at 9 k-points) on 32 vCPUs (Intel Xeon), summing to 5.6 min.", "BoltzTraP2, band interpolation and Boltzmann transport (32 atoms, 11 bands, 198 irreducible k-points): 4 s on 4 vCPUs (AMD EPYC).", "BoltzTraP2, band interpolation and search for valleys (32 atoms, 11 bands, 198 irreducible k-points): 3 s on 4 vCPUs (AMD EPYC).", "Together these used 4.8 vCPU-hours."]}}